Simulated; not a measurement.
{"formula": "SrAuGa", "space_group": "P-6m2", "property": "orbital make-up of the electronic states", "method": {"name": "r²SCAN, with Löwdin's projections of the states", "program": "our DFT code", "known_error": "In our tests on 61 crystals, our DFT code and VASP agreed within 0.05 eV on a centre and 1 point on a share nine times in ten, but another choice of orbitals often changes a share by 10 to 60% of itself, and typically moves a centre by 0.1 eV, or by 0.3 for an early metal's d and 0.7 for a metal's p."}, "notes": ["Our DFT code projects the states on free atoms' orbitals, made orthogonal by Löwdin's method, and our own script averages over energy, so counts and shares are approximate.", "A shell's centre is the mean energy of the middle 80% of its filled states, over all its element's atoms, and its marks are the means around their 10% and 90% points. Its count includes its share of the bonds, so a formally empty shell has one too.", "Energies are from the Fermi level, and states are counted down to −12 eV, or −17 for Ga 4s and Ga 4p. A shell may have gaps between its marks, so its centre is a mean and needn't be a level. Weight in a distant band can pull a mark far out, and the centre too.", "Densities of states are of both spins, and are converged to about 5%, except beside narrow peaks and in dips. Those at the Fermi level are averaged over about 0.1 eV, so beside a steep edge they take in its tail.", "The rest of the states lies in shells that aren't named, such as most elements' outer s, or in no orbital, as between the atoms. Most metals' empty p shells aren't projected on, so their neighbours' counts and shares take in part of that weight.", "The empty d shell of Sr is projected on for the shares, and not for the counts.", "The d shell of Sr is wide enough to take in part of the neighbours' states, so its weight at the Fermi level can be too high.", "These states are calculated without spin–orbit coupling, which would split Au 5d."], "values": {"filled_shells": {"Au 5d": {"electrons_per_atom": 9.7, "centre_eV": -4.78, "lower_mark_eV": -5.5, "upper_mark_eV": -4.0}, "Ga 4s": {"electrons_per_atom": 1.6, "centre_eV": -6.11, "lower_mark_eV": -7.9, "upper_mark_eV": -1.9}, "Ga 4p": {"electrons_per_atom": 2.7, "centre_eV": -2.02, "lower_mark_eV": -5.2, "upper_mark_eV": -0.2}}, "states_at_the_fermi_level_per_eV_per_atom": 0.53, "mean_states_per_eV_per_atom_in_ranges_from_the_fermi_level": {"−1.5 to 0 eV": 0.48, "−0.3 to 0 eV": 0.57, "0 to 0.3 eV": 0.49, "0 to 1.5 eV": 0.51}, "shares_at_the_fermi_level_percent": {"Ga 4p": 60, "Sr 4d": 23, "Au 5d": 6, "Ga 4s": 3, "the rest": 9}, "states_at_the_fermi_level_per_eV_per_atom_of_its_element": {"Sr 4d": 0.36, "Au 5d": 0.094, "Ga 4s": 0.046, "Ga 4p": 0.94}}, "structure": {"cell": {"a": 4.547, "c": 4.205}, "sites": [["Sr", "1a", 0, 0, 0], ["Au", "1d", "1/3", "2/3", 0.5], ["Ga", "1f", "2/3", "1/3", 0.5]], "relaxed_in": "r²SCAN", "starting_structure": "a calculated one from the Alexandria database"}, "ground_state": {"method": "r²SCAN", "program": "our DFT code", "energy_above_hull_meV_per_atom": 11, "magnetic_order": "none"}, "notes_on_the_results": {"notes": ["Within 1.5 eV of the Fermi level the density of states, per eV and atom and averaged over about 0.1 eV, is highest (0.65) at −0.35 eV. Within 1.5 eV of the Fermi level it is lowest (0.23) at the lower end of that range.", "The remaining notes are on the crystal's structure and ground state.", "The crystal lies 11 meV per atom above another structure of this formula, one from OQMD in space group Imm2."]}, "run_times": {"this_property": ["Our DFT code, r²SCAN single point with density of states, 2 runs (3 atoms, 9×9×9 k-mesh, 4,624-point k-mesh for the density of states): 23 s each on 4 vCPUs (AMD EPYC).", "Of these, the runs added for the analysis of the shells (methods run: r²SCAN) used 92 vCPU-seconds.", "Of these, the runs added for the analysis of the Fermi level (methods run: r²SCAN) used 92 vCPU-seconds.", "A calculation may also rest on runs that weren't added for it."]}}